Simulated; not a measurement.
{"series": "The resistivity of foreign atoms on the La site of LaSi2", "what_changes": "the foreign element", "about": "These values are gathered from the members' own records, and the series may have further members that aren't given here. A pair of members is compared in the methods that have both. The methods disagree on it if two put it in opposite orders, each by more than any stated margin, and it's otherwise too close to tell if one is within that margin. Signs are counted likewise. A percentage is null where the mean size is within the margin. Agreement between methods doesn't show that they're right.", "quantities": [{"quantity": "the added resistivity in the dilute limit, in µΩ·cm per at.%, as a mean over directions", "methods_and_checks": ["The cold residual resistivity of a lone relaxed defect, by plane-wave PAW DFT, with no spin–orbit coupling. This method passed its lab check on elemental metals. The main method differed from the measured residual resistivities of 67 solutes and vacancies, in 12 elemental metals, by 30% on average, where our limit for passing is 35%. The 6 vacancies were off by a factor of 1.6 on average (5 too high), and the 12 solutes in cobalt by a factor of 1.6 on average (11 too low). The worst was a magnetic solute, too low by a factor of 4.9 in r²SCAN, but within a quarter in three other functionals. The main method differed from 6 less certain values, among them Ru's only two, by a factor of 2.3 on average. We found no measurement for Rh, Ir or a compound."], "members": [{"member": "C bound to a vacancy on the La site", "r²SCAN": 31.6, "PBEsol": 29.3, "RPBE": 31.7, "LAK": 32.8}, {"member": "N bound to a vacancy on the La site", "r²SCAN": 28.4, "PBEsol": 26.6, "RPBE": 29.1, "LAK": 29.0}, {"member": "O beside a vacancy on the La site", "note": "In r²SCAN it lies 0.3 eV above two separate defects, O between the sites and a vacancy on the La site, so it's probably only metastable against parting into those.", "r²SCAN": 24.4, "PBEsol": 22.6, "RPBE": 24.6, "LAK": 25.2}, {"member": "Cl bound to a vacancy on the La site", "note": "Another form lies within 0.04 eV, and may be the real one.", "r²SCAN": 22.4, "PBEsol": 20.9, "RPBE": 23.3, "LAK": 22.7}], "agreement": {"margin": 0.1, "all methods": {"on_each_member's_sign": {"agree": 4, "disagree": 0}, "on_each_pair's_order": {"agree": 6, "disagree": 0}}, "PBEsol against r²SCAN": {"on_each_member's_sign": {"agree": 4, "disagree": 0}, "on_each_pair's_order": {"agree": 6, "disagree": 0}, "mean_difference": -1.85, "mean_absolute_difference_as_percent_of_the_mean_size": 6.9, "mean_absolute_difference_in_changes_between_members_as_percent_of_their_mean_size": 7.6}, "RPBE against r²SCAN": {"on_each_member's_sign": {"agree": 4, "disagree": 0}, "on_each_pair's_order": {"agree": 6, "disagree": 0}, "mean_difference": 0.475, "mean_absolute_difference_as_percent_of_the_mean_size": 1.8, "mean_absolute_difference_in_changes_between_members_as_percent_of_their_mean_size": 9.2}, "LAK against r²SCAN": {"on_each_member's_sign": {"agree": 4, "disagree": 0}, "on_each_pair's_order": {"agree": 6, "disagree": 0}, "mean_difference": 0.725, "mean_absolute_difference_as_percent_of_the_mean_size": 2.7, "mean_absolute_difference_in_changes_between_members_as_percent_of_their_mean_size": 9.2}}}]}